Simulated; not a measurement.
{"formula": "Zr2Ni6Cu", "space_group": "C2/m", "property": "orbital make-up of the electronic states", "method": {"name": "r²SCAN, with Löwdin's projections of the states", "program": "our DFT code", "known_error": "In our tests on 61 crystals, our DFT code and VASP agreed within 0.05 eV on a centre and 1 point on a share nine times in ten, but another choice of orbitals often changes a share by 10 to 60% of itself, and typically moves a centre by 0.1 eV, or by 0.3 for an early metal's d and 0.7 for a metal's p."}, "notes": ["Our DFT code projects the states on free atoms' orbitals, made orthogonal by Löwdin's method, and our own script averages over energy, so counts and shares are approximate.", "A shell's centre is the mean energy of the middle 80% of its filled states, over all its element's atoms, and its marks are the means around their 10% and 90% points. Its count includes its share of the bonds, so a formally empty shell has one too.", "Energies are from the Fermi level, and states are counted down to −12 eV, or −17 for Zr 4d. A shell may have gaps between its marks, so its centre is a mean and needn't be a level. Weight in a distant band can pull a mark far out, and the centre too.", "Densities of states are of both spins, and are converged to about 5%, except beside narrow peaks and in dips. Those at the Fermi level are averaged over about 0.1 eV, so beside a steep edge they take in its tail.", "The rest of the states lies in shells that aren't named, such as most elements' outer s, or in no orbital, as between the atoms. Most metals' empty p shells aren't projected on, so their neighbours' counts and shares take in part of that weight."], "structure": {"cell": {"a": 4.686, "b": 8.147, "c": 6.268, "beta": 105.99}, "sites": [["Zr", "4i", 0.391, 0, 0.7243], ["Ni", "4e", 0.25, 0.25, 0], ["Ni", "8j", 0.1253, 0.1676, 0.3441], ["Cu", "2a", 0, 0, 0]], "relaxed_in": "r²SCAN", "starting_structure": "a calculated one, made by putting other elements into a structure from the Materials Project or the Crystallography Open Database and relaxing it with the learned potential PET-OMat"}, "values": {"filled_shells": {"Zr 4d": {"electrons_per_atom": 3.2, "centre_eV": -2.69, "lower_mark_eV": -4.9, "upper_mark_eV": -0.6}, "Ni 3d": {"electrons_per_atom": 8.9, "centre_eV": -1.92, "lower_mark_eV": -3.6, "upper_mark_eV": -0.6}, "Cu 3d": {"electrons_per_atom": 9.7, "centre_eV": -3.62, "lower_mark_eV": -4.6, "upper_mark_eV": -1.6}}, "states_at_the_fermi_level_per_eV_per_atom": 0.69, "mean_states_per_eV_per_atom_in_ranges_from_the_fermi_level": {"−1.5 to 0 eV": 1.84, "−0.3 to 0 eV": 0.8, "0 to 0.3 eV": 0.57, "0 to 1.5 eV": 0.6}, "shares_at_the_fermi_level_percent": {"Ni 3d": 60, "Zr 4d": 22, "Cu 3d": 2, "the rest": 16}, "states_at_the_fermi_level_per_eV_per_atom_of_its_element": {"Zr 4d": 0.68, "Ni 3d": 0.62, "Cu 3d": 0.15}}, "ground_state": {"method": "r²SCAN", "program": "our DFT code", "energy_above_hull_meV_per_atom": 29, "magnetic_order": "none"}, "notes_on_the_results": {"notes": ["Within 1.5 eV of the Fermi level the density of states, per eV and atom and averaged over about 0.1 eV, is highest (2.75) at −0.90 eV. Within 1.5 eV of the Fermi level it is lowest (0.47) at +1.45 eV."]}, "run_times": {"this_property": ["Our DFT code, r²SCAN single point with density of states (9 atoms, 486 k-points, 3,179-point k-mesh for the density of states): 49 s on 16 vCPUs (AMD EPYC)."]}}